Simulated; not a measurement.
{"formula": "Na3MoO3F3", "space_group": "R3", "property": "lattice thermal conductivity", "of": {"temperature_K": 300}, "method": {"name": "the phonons' Boltzmann equation with three-phonon, four-phonon and isotope scattering, and wave-like tunnelling between branches, on forces from r²SCAN", "program": "The DFT code, phono3py 4.13 and FourPhonon 1.3, with our own scripts for the force constants", "known_error": "In our test of r²SCAN near 300 K on 7 crystals with such strongly damped phonons, it was typically a factor of 1.4 from the measured value, and mostly too low."}, "notes": ["The conductivity is a mean over directions, for the perfect lattice as it is at 0 K, whether or not that survives to this temperature.", "The force constants were fitted to the forces in 142 randomly displaced supercells, with Born charges found by perturbation theory with r²SCAN.", "The strongest bonds set the cubic forces' share, which says little of a loosely held atom.", "The carriers' medians are weighted by the heat that each mode carries, and that of the free path needn't be the product of the other two. These medians follow whichever modes still carry the heat, so more scattering can raise them.", "Branches are counted from the lowest at each wavevector.", "The phonons' mesh has 1,089 wavevectors, and a listed mode's share of the heat is that of all its equivalent wavevectors together. The modes nearest Γ also stand for the longer waves that the mesh misses, so their shares, and those of the lowest frequencies, depend on the mesh.", "Tunnelling between branches is in the conductivity, and is left out of the shares of the heat and of the medians.", "An element's sites are numbered in the order in which the structure lists them.", "Wavevectors q are in the reciprocal axes of the conventional cell.", "The remaining notes are on the crystal's structure and ground state.", "In a wide-gap oxide of Ti, V, Nb, Ta, Mo or W, the gap in r²SCAN is typically 0 to 15% below the measured edge of absorption, by our tests."], "caution": "Some of these results are doubtful; see the notes after them.", "values": {"conductivity_W_per_m_K": 2.1, "conductivity_by_axis_W_per_m_K": {"a": 2.2, "b": 2.2, "c": 1.8}, "isotopically_pure_conductivity_W_per_m_K": 2.1, "conductivity_in_100_nm_grains_W_per_m_K": 1.7, "conductivity_by_axis_within_one_100_nm_grain_W_per_m_K": {"a": 1.9, "b": 1.9, "c": 1.5}, "frequency_below_which_heat_is_carried_in_100_nm_grains_cm-1": {"50%": 62, "90%": 205}, "percent_of_heat_by_the_lowest_three_branches_in_100_nm_grains": 81, "lattice_thermal_diffusivity_mm2_per_s": 0.81, "isochoric_heat_capacity_MJ_per_m3_K": 2.58, "heat_carriers": {"median_free_path_nm": 14, "median_speed_km_per_s": 2.6, "median_lifetime_ps": 4.9, "percent_of_heat_capacity_that_carries_half_the_heat": 0.85}, "frequency_below_which_heat_is_carried_cm-1": {"50%": 55, "90%": 180}, "percent_of_heat_by_frequency_cm-1": {"0 to 50": 47, "50 to 100": 37, "100 to 150": 4, "150 to 200": 3, "200 to 250": 2, "250 to 300": 1, "300 to 350": 1, "350 to 400": 0, "over 400": 5}, "percent_of_heat_by_branch": {"1": 26, "2": 29, "3": 29, "4": 1, "5": 1, "6": 0, "7 to 30": 13}, "modes_that_carry_the_most_heat": [{"branch": 3, "at": "q = (1/11, 0, 0)", "equivalent_wavevectors": 6, "frequency_cm-1": 33, "speed_km_per_s": 5.1, "lifetime_ps": 18, "percent_of_heat": 7.3}, {"branch": 1, "at": "q = (1/11, 0, 0)", "equivalent_wavevectors": 6, "frequency_cm-1": 16, "speed_km_per_s": 2.6, "lifetime_ps": 29, "percent_of_heat": 3.1}, {"branch": 3, "at": "q = (0, 0, 1/3)", "equivalent_wavevectors": 2, "frequency_cm-1": 34, "speed_km_per_s": 4.4, "lifetime_ps": 21, "percent_of_heat": 3.0}, {"branch": 2, "at": "q = (1/11, 0, 0)", "equivalent_wavevectors": 6, "frequency_cm-1": 20, "speed_km_per_s": 3.1, "lifetime_ps": 19, "percent_of_heat": 2.9}, {"branch": 1, "at": "q = (0, 1/11, 1/3)", "equivalent_wavevectors": 6, "frequency_cm-1": 25, "speed_km_per_s": 2.6, "lifetime_ps": 22, "percent_of_heat": 2.5}, {"branch": 3, "at": "q = (1/11, 0, 1/3)", "equivalent_wavevectors": 6, "frequency_cm-1": 48, "speed_km_per_s": 4.7, "lifetime_ps": 6.5, "percent_of_heat": 2.4}, {"branch": 3, "at": "q = (0, 1/11, 1/3)", "equivalent_wavevectors": 6, "frequency_cm-1": 47, "speed_km_per_s": 4.6, "lifetime_ps": 5.8, "percent_of_heat": 2.0}, {"branch": 3, "at": "q = (1/11, 1/11, 0)", "equivalent_wavevectors": 6, "frequency_cm-1": 56, "speed_km_per_s": 4.8, "lifetime_ps": 6.6, "percent_of_heat": 2.0}], "heat_capacity_weighted_anharmonic_linewidth_percent_of_frequency": 4.3, "cubic_forces_at_classical_thermal_displacements_percent_of_harmonic": 18, "four_phonon_percent_of_heat_carrying_phonons_scattering": 11, "tunnelling_percent_of_conductivity": 16}, "structure": {"cell": {"a": 5.591, "c": 14.544}, "sites": [["Na", "3a", 0, 0, 0], ["Na", "3a", 0, 0, 0.2187], ["Na", "3a", 0, 0, 0.502], ["Mo", "3a", 0, 0, 0.7279], ["O", "9b", 0.029, 0.4064, 0.4448], ["F", "9b", 0.0796, 0.6916, 0.291]], "relaxed_in": "r²SCAN", "starting_structure": "a measured one from the Crystallography Open Database"}, "ground_state": {"method": "r²SCAN", "program": "dft", "energy_above_hull_meV_per_atom": 0, "magnetic_order": "none"}, "notes_on_the_results": {"notes": ["The conductivity would be 14% higher without four-phonon scattering, and unchanged in the relaxation-time approximation.", "Our own correction for the longest sound waves, which phono3py's mesh samples poorly, gives 11% of the conductivity.", "The grains' walls are taken to scatter every phonon. The conductivity in grains includes 0.34 W/(m K) of tunnelling, which was calculated again with the walls' scattering added to the modes' widths. The values by axis within one grain include tunnelling.", "Tunnelling isn't calculated again for the mean values without four-phonon scattering and with one isotope of each element, but is held at 0.33 W/(m K).", "By the fitted force constants, the lowest optical mode at Γ is 130 cm⁻¹, with 61% of its kinetic energy on Na (52% on Na1) and 26% on F; and the lowest mode of the waves that double the cell, at q = (1/2, 0, 1/2), is 66 cm⁻¹, with 31% of its kinetic energy on Mo, 29% on F, 24% on O and 16% on Na. A mode can be low because its atoms are heavy, so these shares needn't show which atom is held most loosely.", "At 300 K its phonons are strongly damped. Heat then also shifts their frequencies, which is left out, and can change the value by a third or more.", "A separate calculation of its harmonic spectrum, by frozen waves, found no imaginary mode at its own wavevectors."]}, "run_times": {"this_property": ["Drawing of randomly displaced supercells: 2 s on 4 vCPUs (AMD EPYC).", "r²SCAN single point, 116 runs: from 9 s (30 atoms, 12 k-points) to 26 s (50 atoms, 2×2×2 k-mesh) on 4 vCPUs (AMD EPYC), summing to 32 min.", "r²SCAN single point, 30 runs (50 atoms): from 6 s (9 k-points) to 13 s (12 k-points) on 16 vCPUs (AMD EPYC), summing to 4.7 min.", "r²SCAN DFPT permittivity and Born charges with their ground state (10 atoms, 4×4×4 k-mesh, further k-points of its own for the field's response): 8 s on 16 vCPUs (AMD EPYC).", "phono3py and FourPhonon, phonon Boltzmann transport with three-phonon scattering and randomly sampled four-phonon processes, after a fit of force constants to given forces (10 atoms, 1,089 three-phonon q-points): 4.8 min on 16 vCPUs (AMD EPYC).", "Together these used 4.7 vCPU-hours."]}}